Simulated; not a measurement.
{"formula": "SrZr4(AsO4)6", "space_group": "R-3", "property": "phonon spectrum", "method": {"name": "harmonic phonons by finite displacements in r²SCAN", "program": "The DFT code for the forces and phonopy 4.13 for the interpolation, with our own scripts for the force constants and sums", "known_error": "In our tests of r²SCAN on insulators without moments, the highest optical frequency at Γ, without any longitudinal shift, was typically 1.3% from the measured one (91 crystals) and the entropy at 298 K 1.2% (62), with nine in ten within about 6 and 4%, but one soft polar mode was 30% too low."}, "notes": ["The force constants are from frozen waves at 4 distinct wavevectors, on a superlattice that is at least 17 Å across.", "The LO–TO splitting is from Born charges and ε∞ found by perturbation theory with r²SCAN.", "The optical frequencies at Γ are without the shift of the longitudinal modes.", "The sums over the modes are given whether or not the crystal survives to each temperature, and leave out anharmonicity and thermal expansion.", "An instability between the calculated wavevectors could be missed, as could a weak one to a uniform strain.", "The Debye temperature is that of a Debye spectrum with the same mean frequency, and can lie far from the usual one, which rests on the sound waves.", "The dispersion's lines are in the reciprocal axes of the conventional cell, and run from Γ up to the wave that doubles the primitive cell. A point with * is interpolated, which is least sure for the lowest branches, and can make a real mode imaginary. At ζ = 0 the longitudinal modes have their shift for that direction. Only the lowest and the highest modes are listed, and … stands for the rest.", "Wavevectors q are in the reciprocal axes of the conventional cell.", "The remaining notes are on the crystal's structure and ground state.", "The gap in r²SCAN is typically 20 to 30% too narrow, by our tests."], "structure": {"cell": {"a": 8.992, "c": 24.056}, "sites": [["Sr", "3a", 0, 0, 0], ["Zr", "6c", 0, 0, 0.1469], ["Zr", "6c", 0, 0, 0.3561], ["As", "18f", 0.0073, 0.287, 0.7477], ["O", "18f", 0.0131, 0.1811, 0.0862], ["O", "18f", 0.0019, 0.8111, 0.192], ["O", "18f", 0.0727, 0.2191, 0.4016], ["O", "18f", 0.0805, 0.216, 0.696]], "relaxed_in": "r²SCAN", "starting_structure": "a calculated one from the Materials Project"}, "values": {"has_imaginary_modes": false, "highest_frequency_cm-1": 1024, "optical_frequencies_at_gamma_cm-1": [45, 45, 58, 58, 85, 85, 97, 100, 100, 104, 110, 110, 112, 120, 125, 125, 128, 144, 144, 156, 166, 175, 175, 180, 183, 184, 184, 201, 201, 215, 218, 229, 235, 235, 246, 246, 252, 252, 254, 254, 254, 255, 269, 269, 286, 291, 291, 293, 293, 320, 322, 322, 332, 346, 350, 350, 366, 366, 373, 373, 374, 374, 374, 380, 394, 403, 407, 407, 421, 429, 447, 447, 455, 467, 467, 488, 488, 515, 797, 797, 805, 805, 820, 828, 834, 834, 837, 837, 840, 847, 847, 848, 848, 919, 931, 931, 932, 932, 960, 992, 995, 1000], "highest_longitudinal_frequency_at_gamma_cm-1": 1024, "frequencies_at_zone_boundary_cm-1": {"q = (0, 1/2, 1)": [23, 43, 48, 54, 57, 62, 65, 79, 79, 85, 87, 87, 91, 99, 100, 108, 111, 112, 135, 149, 152, 156, 160, 163, 172, 177, 185, 185, 188, 193, 199, 214, 216, 220, 223, 224, 230, 242, 243, 246, 252, 254, 257, 261, 262, 277, 278, 280, 292, 296, 301, 302, 304, 313, 318, 333, 333, 355, 359, 366, 366, 373, 373, 375, 378, 386, 395, 404, 410, 417, 418, 420, 428, 436, 438, 466, 472, 477, 487, 494, 512, 799, 802, 802, 806, 825, 825, 837, 837, 837, 838, 840, 841, 850, 853, 920, 924, 929, 932, 937, 937, 976, 994, 995, 1007], "q = (1/2, 0, 1/2)": [25, 37, 57, 59, 60, 72, 72, 75, 75, 82, 89, 93, 99, 105, 111, 117, 124, 126, 136, 138, 144, 155, 157, 166, 168, 173, 174, 179, 186, 189, 190, 205, 206, 215, 219, 231, 234, 238, 240, 242, 251, 258, 263, 266, 273, 280, 282, 286, 289, 296, 303, 308, 310, 312, 320, 326, 331, 358, 360, 365, 367, 370, 370, 377, 385, 388, 397, 403, 406, 413, 418, 425, 425, 441, 445, 468, 470, 476, 479, 492, 512, 796, 801, 810, 812, 827, 828, 832, 835, 836, 836, 842, 844, 846, 851, 922, 924, 929, 931, 936, 945, 981, 991, 997, 1000], "q = (0, 0, 3/2)": [33, 33, 49, 49, 77, 77, 77, 83, 83, 83, 89, 89, 107, 107, 112, 116, 124, 128, 129, 129, 147, 147, 150, 164, 170, 175, 175, 187, 192, 192, 192, 192, 204, 225, 225, 226, 226, 228, 233, 250, 256, 256, 266, 266, 267, 280, 280, 281, 281, 298, 298, 306, 311, 311, 334, 338, 348, 348, 357, 357, 371, 377, 380, 380, 386, 386, 386, 405, 414, 417, 419, 422, 422, 432, 432, 477, 477, 481, 481, 501, 511, 799, 799, 803, 803, 828, 832, 832, 833, 835, 835, 849, 849, 849, 849, 913, 931, 931, 932, 932, 932, 973, 978, 1001, 1024]}, "dispersion_cm-1": {"(ζ, 0, 0)": {"ζ = 0": [0, 0, 0, 45, 51, 58, 58, 85, 86, 97, 100, 100, 104, 110, 110, 112, 120, 125, 128, 128, "…", 960, 972, 992, 995, 1000], "ζ = 3/4*": [27, 39, 45, 55, 57, 69, 71, 79, 86, 87, 90, 95, 101, 103, 110, "…", 938, 972, 986, 1000, 1015], "ζ = 3/2": [23, 43, 48, 54, 57, 62, 65, 79, 79, 85, 87, 87, 91, 99, 100, 108, "…", 937, 976, 994, 995, 1007]}, "(ζ, ζ, 0)": {"ζ = 0": [0, 0, 0, 45, 51, 58, 58, 85, 86, 97, 100, 100, 104, 110, 110, 112, 120, 125, 128, 128, "…", 960, 972, 992, 995, 1000], "ζ = 1/3*": [38, 41, 45, 49, 59, 66, 70, 75, 79, 83, 85, 93, 95, 98, 106, "…", 942, 981, 990, 997, 1003], "ζ = 1/2": [23, 43, 48, 54, 57, 62, 65, 79, 79, 85, 87, 87, 91, 99, 100, 108, "…", 937, 976, 994, 995, 1007]}, "(0, 0, ζ)": {"ζ = 0": [0, 0, 0, 45, 45, 58, 58, 85, 85, 97, 100, 100, 105, 110, 110, 112, 122, 125, 125, 128, 144, 144, 159, 166, "…", 932, 932, 960, 995, 999, 1024], "ζ = 3/4*": [33, 33, 44, 44, 53, 59, 59, 84, 84, 89, 105, 105, 107, 108, 108, 113, 120, 120, 122, 130, 147, 147, 157, "…", 932, 932, 965, 989, 1000, 1024], "ζ = 3/2": [33, 33, 49, 49, 77, 77, 77, 83, 83, 83, 89, 89, 107, 107, 111, 116, 124, 128, 129, 129, 147, 147, 150, "…", 932, 973, 978, 1001, 1024]}}, "density_of_states": {"bin_width_cm-1": 100, "percent_of_modes": [12, 17, 19, 16, 12, 1, 0, 1, 12, 9, 1]}, "mean_frequency_cm-1": 398, "mean_frequency_by_element_cm-1": {"Sr": 100, "Zr": 229, "As": 341, "O": 452}, "debye_temperature_of_the_mean_frequency_K": 763, "widest_gap_cm-1": 281, "branch_groups": [{"branches": 75, "range_cm-1": [0, 447], "kinetic_energy_percent": {"O": 62, "As": 18, "Zr": 15}}, {"branches": 5, "range_cm-1": [455, 501], "kinetic_energy_percent": {"O": 66, "As": 26}}, {"branches": 1, "range_cm-1": [511, 515], "kinetic_energy_percent": {"O": 72, "As": 19}}, {"branches": 14, "range_cm-1": [796, 854], "kinetic_energy_percent": {"O": 84, "As": 16}}, {"branches": 10, "range_cm-1": [904, 1024], "kinetic_energy_percent": {"O": 93}}], "zero_point_energy_meV_per_atom": 74.0, "vibrational_free_energy_meV_per_atom": {"50 K": 74, "100 K": 72, "200 K": 61, "298 K": 43, "600 K": -46, "1000 K": -218}, "vibrational_entropy_J_per_K_mol_atoms": {"50 K": 2.1, "100 K": 6.1, "200 K": 14.1, "298 K": 20.7, "600 K": 35.0, "1000 K": 47.0}, "isochoric_heat_capacity_J_per_K_mol_atoms": {"50 K": 3.6, "100 K": 8.4, "200 K": 14.7, "298 K": 18.1, "600 K": 22.5, "1000 K": 24.0}, "isochoric_specific_heat_at_298_K_J_per_g_K": 0.494, "mean_on_site_force_constant_N_per_m": {"Sr": 79, "Zr": 378, "As": 813, "O": 277}, "rms_displacement_along_one_axis_at_298_K_Å": {"Sr": 0.168, "Zr": 0.077, "As": 0.083, "O": 0.13}, "rms_displacement_along_one_axis_at_0_K_Å": {"Sr": 0.055, "Zr": 0.035, "As": 0.037, "O": 0.066}, "rms_displacement_by_axis_at_298_K_Å": {"Sr": {"c": 0.074, "perpendicular to c": 0.199}, "Zr": {"c": 0.071, "perpendicular to c": 0.08}, "As": {"c": 0.088, "perpendicular to c": 0.081}, "O": {"c": 0.136, "perpendicular to c": 0.128}}}, "ground_state": {"method": "r²SCAN", "program": "dft", "energy_above_hull_meV_per_atom": 0, "magnetic_order": "none"}, "notes_on_the_results": {"notes": ["The zone's boundary is listed only where a wave doubles the cell. The softest mode there has 44% of its kinetic energy on Sr and 39% on O, and moves the atoms mostly perpendicular to c. Sr moves furthest."]}, "run_times": {"this_property": ["r²SCAN single point (35 atoms, 32 k-points): 34 s on 4 vCPUs (AMD EPYC).", "r²SCAN single point, 163 runs: from 23 s (35 atoms, 32 k-points) to 81 s (70 atoms, 16 k-points) on 16 vCPUs, summing to 2.0 h.", "r²SCAN DFPT permittivity and Born charges with their ground state (35 atoms, 16 k-points, further k-points of its own for the field's response): 38 s on 16 vCPUs (AMD EPYC).", "phonopy, phonon spectrum and thermal properties from given force constants (35 atoms): 16 s on 4 vCPUs (AMD EPYC).", "phonopy, phonon density of states from given force constants (35 atoms): 7 s on 4 vCPUs (AMD EPYC).", "phonopy, phonon dispersion from given force constants (35 atoms): 2 s on 4 vCPUs (AMD EPYC).", "Together these used 32 vCPU-hours."]}}